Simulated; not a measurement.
{"material": "amorphous P₀.₇Ti₀.₃O₂.₃₅ on 4H-SiC", "family": "amorphous insulators on GaN and silicon carbide", "design": {"channel": "4H-SiC", "host": "P", "guest": "Ti", "share": 0.3, "nitrogen": 0}, "what": "one cell of amorphous P₀.₇Ti₀.₃O₂.₃₅", "formula": "Ti10O75P22", "method": "Quenched from the melt with the learned potential PET-MAD, which also gave the vibrations, and relaxed with its cell in r²SCAN (our DFT code). The gap with vibrations is from one snapshot, so its difference from the gap at rest is noisy. A gap is at Γ. It passes over one filled level for every 20 anions, and up to as many empty ones that are spread over fewer than ten atoms. The optical permittivity is from r²SCAN in VASP.", "check_against_measurements": {"summary": "Barriers for holes were compared with 18 photoemission values from three groups, mostly of simple oxides on GaN. A change of insulator within one group's values was 0.63 eV off, against 1.03 eV for predicting no change, but among the metal oxides alone it was hardly better than predicting no change. Barriers for electrons failed the same check (1.6 eV off, no better than no change), and oxynitrides, the interface's own dipole and the other properties are unchecked.", "properties": {"barrier for holes": {"bar": "missed, with an error in a change of 0.63 eV, where 0.5 was allowed and predicting no change gives 1.03", "least_change_taken_as_resolved": "0.65 eV"}}, "failed": {"barrier for electrons": "an error in a change of 1.63 eV, against a bar of 0.50 and 1.60 for predicting no change"}}, "known_limit": "Against 12 measured cases on GaN and SiC, ten of this method's conduction edges were within about 0.8 eV, as often high as low. MgO's was about 3 eV too low, and that of an oxide of Al and Ti 1.5 eV too high. So a change in the barrier for electrons between insulators was no better than predicting none.", "caveats": ["By our own rule, a cell is partly crystallised if its cations' strongest Bragg peak is over half a perfect crystal's. Glassy ones have 0.15 to 0.4 of it, and some lie between.", "The hybrid's gaps of these glasses can miss those of real films by about 2 eV either way. Silica's is 9.9 eV against a measured 8.9 (Afanas'ev and Stesmans, 2000), and MgO's barriers on GaN are 2.3 eV for holes and 0.1 for electrons, against a measured 1.2 and 2.8 (Supardan and colleagues, 2019)."], "quench_ps": 14.7, "partly_crystallised": false, "density_g_cm3": 2.321, "optical_permittivity_zz": 2.741, "gap_ev": {"r2scan": 3.239, "hse06": 4.514, "dielectric_dependent_pbe0": 6.467, "dielectric_dependent_pbe0_with_vibrations": 6.427}, "cations": {"P": {"anions_around": 4.0, "median_bond_angstrom": 1.539}, "Ti": {"anions_around": 5.5, "median_bond_angstrom": 1.944}}, "largest_force_left_ev_angstrom": 0.054, "structure_from_learned_potential": {"lattice_angstrom": [[11.96, 0.0, 0.0], [0.0, 11.96, 0.0], [0.0, 0.0, 11.96]], "sites_fractional": [["Ti", 0.8756, 0.1986, 0.7259], ["Ti", 0.5564, 0.2051, 0.3242], ["P", 0.6263, 0.1637, 0.8496], ["O", 0.5797, 0.8306, 0.8016], ["O", 0.9343, 0.2658, 0.8828], ["O", 0.9985, 0.4571, 0.5029], ["O", 0.6263, 0.9851, 0.4789], ["P", 0.5655, 0.9484, 0.371], ["O", 0.7796, 0.0046, 0.3182], ["O", 0.5299, 0.2387, 0.8271], ["O", 0.1466, 0.0399, 0.8946], ["O", 0.3207, 0.5127, 0.36], ["O", 0.8223, 0.8251, 0.9055], ["O", 0.2056, 0.3716, 0.1957], ["O", 0.8014, 0.1412, 0.6072], ["O", 0.0504, 0.2929, 0.0626], ["O", 0.3095, 0.312, 0.4157], ["O", 0.7465, 0.5339, 0.0956], ["O", 0.0676, 0.8778, 0.4786], ["P", 0.7947, 0.4103, 0.1061], ["O", 0.8609, 0.6135, 0.5053], ["P", 0.467, 0.5663, 0.0843], ["O", 0.8929, 0.829, 0.3753], ["O", 0.298, 0.9004, 0.8032], ["O", 0.3172, 0.0565, 0.0872], ["O", 0.6577, 0.9234, 0.9807], ["P", 0.9406, 0.8878, 0.482], ["Ti", 0.3843, 0.2575, 0.9206], ["O", 0.8091, 0.8789, 0.1116], ["P", 0.388, 0.2595, 0.5008], ["P", 0.7489, 0.8372, 0.0099], ["O", 0.1627, 0.0101, 0.6874], ["O", 0.2739, 0.0311, 0.295], ["O", 0.5013, 0.3465, 0.3065], ["O", 0.4472, 0.896, 0.4037], ["O", 0.4583, 0.1671, 0.4506], ["P", 0.3634, 0.5968, 0.4408], ["O", 0.4223, 0.6949, 0.3711], ["O", 0.4622, 0.9484, 0.9436], ["Ti", 0.8992, 0.6808, 0.6469], ["P", 0.2333, 0.8965, 0.696], ["O", 0.9067, 0.01, 0.4834], ["O", 0.7871, 0.6785, 0.7552], ["O", 0.5159, 0.5243, 0.9813], ["P", 0.1725, 0.2855, 0.1091], ["P", 0.6116, 0.2515, 0.066], ["O", 0.6057, 0.039, 0.8152], ["P", 0.871, 0.703, 0.8548], ["O", 0.5399, 0.4812, 0.6962], ["O", 0.0684, 0.4337, 0.9036], ["P", 0.9918, 0.3535, 0.9533], ["O", 0.0523, 0.6609, 0.5339], ["O", 0.9986, 0.5876, 0.3347], ["O", 0.1182, 0.4114, 0.6645], ["O", 0.6453, 0.1546, 0.982], ["Ti", 0.3042, 0.9871, 0.947], ["P", 0.6922, 0.6413, 0.1409], ["O", 0.6867, 0.1969, 0.4045], ["O", 0.2937, 0.8851, 0.5841], ["O", 0.465, 0.5536, 0.511], ["O", 0.7361, 0.2015, 0.803], ["O", 0.3205, 0.2263, 0.6041], ["O", 0.3509, 0.1214, 0.8805], ["Ti", 0.7572, 0.08, 0.4686], ["O", 0.6847, 0.7242, 0.0354], ["Ti", 0.2455, 0.3306, 0.7005], ["P", 0.4576, 0.4595, 0.6106], ["O", 0.8778, 0.6283, 0.95], ["O", 0.3829, 0.8264, 0.214], ["O", 0.2767, 0.6474, 0.5167], ["O", 0.4049, 0.6828, 0.0639], ["O", 0.6289, 0.8509, 0.3166], ["P", 0.1133, 0.0893, 0.7824], ["O", 0.3312, 0.4501, 0.6312], ["P", 0.2878, 0.1094, 0.2026], ["P", 0.9772, 0.5839, 0.4539], ["O", 0.158, 0.2059, 0.759], ["P", 0.5658, 0.9242, 0.877], ["O", 0.6977, 0.3466, 0.0368], ["P", 0.3061, 0.7573, 0.1165], ["O", 0.7543, 0.6963, 0.232], ["O", 0.9309, 0.3221, 0.6499], ["O", 0.4, 0.4898, 0.1588], ["O", 0.8921, 0.8272, 0.5842], ["Ti", 0.3544, 0.3771, 0.2719], ["O", 0.4819, 0.3464, 0.5413], ["O", 0.9439, 0.5275, 0.6925], ["Ti", 0.7833, 0.8673, 0.274], ["O", 0.2513, 0.8165, 0.3832], ["O", 0.4948, 0.2878, 0.0394], ["O", 0.3686, 0.2102, 0.2221], ["O", 0.2804, 0.845, 0.0298], ["O", 0.9863, 0.0893, 0.7571], ["O", 0.5423, 0.0429, 0.2914], ["O", 0.2196, 0.6924, 0.1714], ["P", 0.9972, 0.4311, 0.6325], ["O", 0.1685, 0.1692, 0.1706], ["O", 0.5691, 0.6141, 0.1695], ["P", 0.3676, 0.8126, 0.3415], ["O", 0.2568, 0.2822, 0.0147], ["O", 0.8915, 0.4154, 0.0217], ["O", 0.3279, 0.3526, 0.8208], ["O", 0.8125, 0.3697, 0.2185], ["O", 0.632, 0.2068, 0.1798], ["O", 0.9734, 0.7348, 0.7849], ["Ti", 0.1772, 0.7745, 0.5259], ["O", 0.151, 0.7974, 0.6828]]}, "structure_after_r2scan": {"lattice_angstrom": [[11.675, -0.344, -0.535], [-0.344, 11.858, -0.132], [-0.535, -0.132, 12.234]], "sites_fractional": [["Ti", 0.8663, 0.2117, 0.7324], ["Ti", 0.5629, 0.2139, 0.311], ["P", 0.6148, 0.1515, 0.8458], ["O", 0.5591, 0.8121, 0.8101], ["O", 0.9069, 0.2675, 0.8891], ["O", 0.9701, 0.4592, 0.5234], ["O", 0.6361, 0.9995, 0.4684], ["P", 0.566, 0.9583, 0.3613], ["O", 0.7942, 0.0193, 0.321], ["O", 0.5232, 0.2317, 0.8223], ["O", 0.1421, 0.0379, 0.8868], ["O", 0.3275, 0.5109, 0.3558], ["O", 0.8293, 0.8459, 0.9203], ["O", 0.2143, 0.365, 0.1823], ["O", 0.8067, 0.1704, 0.5973], ["O", 0.0469, 0.289, 0.0528], ["O", 0.3179, 0.3071, 0.401], ["O", 0.7646, 0.5423, 0.0974], ["O", 0.0606, 0.8794, 0.4785], ["P", 0.8139, 0.42, 0.0995], ["O", 0.8679, 0.6304, 0.5622], ["P", 0.4603, 0.5648, 0.078], ["O", 0.8606, 0.8297, 0.4081], ["O", 0.2619, 0.872, 0.8087], ["O", 0.3161, 0.0439, 0.0848], ["O", 0.6535, 0.9216, 0.9824], ["P", 0.9356, 0.8934, 0.5045], ["Ti", 0.3809, 0.2473, 0.9136], ["O", 0.8113, 0.8951, 0.1237], ["P", 0.4024, 0.2608, 0.488], ["P", 0.7544, 0.8476, 0.0171], ["O", 0.1174, 0.9725, 0.69], ["O", 0.2737, 0.0306, 0.2853], ["O", 0.5155, 0.3572, 0.3029], ["O", 0.4466, 0.9064, 0.398], ["O", 0.4761, 0.1756, 0.4395], ["P", 0.3647, 0.5996, 0.4416], ["O", 0.4203, 0.7028, 0.3779], ["O", 0.4471, 0.9206, 0.9491], ["Ti", 0.9485, 0.7025, 0.6899], ["P", 0.1972, 0.8676, 0.6979], ["O", 0.9098, 0.0169, 0.508], ["O", 0.8419, 0.676, 0.7936], ["O", 0.4883, 0.5205, 0.9728], ["P", 0.1758, 0.2767, 0.0943], ["P", 0.6208, 0.2521, 0.059], ["O", 0.5724, 0.0252, 0.8226], ["P", 0.913, 0.7382, 0.895], ["O", 0.5563, 0.4907, 0.6992], ["O", 0.0708, 0.4242, 0.8956], ["P", 0.9869, 0.3564, 0.9506], ["O", 0.0458, 0.6511, 0.4672], ["O", 0.8664, 0.5533, 0.3628], ["O", 0.1212, 0.3861, 0.6494], ["O", 0.6517, 0.1561, 0.9759], ["Ti", 0.2925, 0.97, 0.9469], ["P", 0.7047, 0.6465, 0.1347], ["O", 0.6998, 0.2114, 0.3914], ["O", 0.2676, 0.8677, 0.5991], ["O", 0.4691, 0.566, 0.5197], ["O", 0.7206, 0.171, 0.7867], ["O", 0.3376, 0.2197, 0.5846], ["O", 0.3544, 0.1029, 0.886], ["Ti", 0.7704, 0.0982, 0.4616], ["O", 0.6971, 0.7242, 0.0295], ["Ti", 0.256, 0.3127, 0.6789], ["P", 0.4689, 0.4652, 0.6099], ["O", 0.9297, 0.6814, 0.9991], ["O", 0.3716, 0.8215, 0.2151], ["O", 0.2731, 0.6435, 0.5064], ["O", 0.398, 0.6811, 0.0667], ["O", 0.6229, 0.8597, 0.3085], ["P", 0.1043, 0.0765, 0.7723], ["O", 0.3405, 0.4424, 0.6241], ["P", 0.2909, 0.1034, 0.193], ["P", 0.929, 0.5767, 0.4689], ["O", 0.1732, 0.1759, 0.7304], ["P", 0.5488, 0.9076, 0.8832], ["O", 0.7056, 0.3534, 0.0315], ["P", 0.2938, 0.7436, 0.1136], ["O", 0.7637, 0.7098, 0.2297], ["O", 0.9191, 0.3565, 0.6909], ["O", 0.4034, 0.4891, 0.1571], ["O", 0.9121, 0.8398, 0.6136], ["Ti", 0.3636, 0.3805, 0.2681], ["O", 0.4954, 0.3584, 0.5352], ["O", 0.0171, 0.5561, 0.7072], ["Ti", 0.7813, 0.8779, 0.2819], ["O", 0.2436, 0.8152, 0.3759], ["O", 0.4994, 0.2836, 0.0304], ["O", 0.3784, 0.2082, 0.2139], ["O", 0.2591, 0.8297, 0.0301], ["O", 0.9761, 0.1012, 0.7563], ["O", 0.5397, 0.048, 0.28], ["O", 0.2114, 0.6693, 0.1635], ["P", 0.0073, 0.4418, 0.6487], ["O", 0.1697, 0.1597, 0.1516], ["O", 0.5792, 0.6121, 0.154], ["P", 0.3612, 0.8138, 0.339], ["O", 0.2528, 0.2735, 0.0016], ["O", 0.9036, 0.4351, 0.0134], ["O", 0.3279, 0.3397, 0.8086], ["O", 0.8489, 0.3722, 0.2034], ["O", 0.6425, 0.213, 0.1727], ["O", 0.0106, 0.79, 0.8345], ["Ti", 0.1617, 0.7622, 0.5007], ["O", 0.1165, 0.7597, 0.6633]]}, "run_times": ["r²SCAN and HSE06 on the channel's crystal in our DFT code (8 atoms): 8 s on 16 vCPUs (Intel Xeon).", "melt, quench and vibrations of the glass with PET-MAD, 6 runs (107 atoms): 1,302 to 2,799 s each on 4 vCPUs (AMD EPYC, Intel Xeon).", "r²SCAN relaxation of the glass in our DFT code, 6 runs (107 atoms): 359 to 962 s each on 16 vCPUs (AMD EPYC).", "levels of the glass in our DFT code, once with HSE06 and twice with dielectric-dependent PBE0, 6 runs (107 atoms): 219 to 554 s each on 16 vCPUs (AMD EPYC, Intel Xeon).", "melt and quench of the insulator on the channel with PET-MAD, 10 runs (284 atoms): 1,293 to 3,192 s each on 16 vCPUs (AMD EPYC).", "r²SCAN relaxation of the stack in our DFT code, 10 runs (380 atoms): 332 to 825 s each on 16 vCPUs (AMD EPYC, Intel Xeon)."]}